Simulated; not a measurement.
{"formula": "NbNi6Zn", "space_group": "P4/mmm", "property": "magnetic moments under pressure", "method": {"name": "r²SCAN, from cells of slightly less and more volume with the shape and atoms relaxed, at 0 K", "program": "dft", "known_error": "In our tests of r²SCAN on three strongly magnetic metals, the net moment's fall with pressure was within 12% of the measured one in two of them, but three times too small in YFe₂, and in 29 crystals whose d ln m/d ln V was 1 or more, another meta-GGA found no magnetic order in half, and typically differed by a factor of two in the rest."}, "caution": "The crystal's structure or ground state is in some doubt; see the notes after the results.", "structure": {"cell": {"a": 3.613, "c": 7.038}, "sites": [["Nb", "1a", 0, 0, 0], ["Ni", "1c", 0.5, 0.5, 0], ["Ni", "1d", 0.5, 0.5, 0.5], ["Ni", "4i", 0, 0.5, 0.2552], ["Zn", "1b", 0, 0, 0.5]], "relaxed_in": "r²SCAN", "starting_structure": "a calculated one from the Open Quantum Materials Database"}, "values": {"log_moment_slope_with_log_volume": 1.45, "hydrostatic_bulk_modulus_GPa": 212}, "ground_state": {"method": "r²SCAN", "program": "dft", "energy_above_hull_meV_per_atom": 0, "magnetic_order": "ferromagnetic"}, "notes_on_the_results": {"notes": ["With 2% less and more volume (steps of 0.02 in ln V), and the shape and atoms relaxed, in the same magnetic order, the pressure changes by +4.44 and −4.04 GPa, which is a bulk modulus of 212 GPa. Each 1% of volume changes a by 0.33% and c by 0.34%.", "The integral of the spin density's size, which is 0.12 μB per atom, changes by −2.87% when squeezed and by +2.92% when stretched, so d ln m/d ln V is 1.45. The net moment changes by −0.005 and +0.005 μB per formula unit.", "The remaining notes are on the crystal's structure and ground state.", "DFT often gives a metal weak moments that the real one lacks, so this one's may not be real."]}, "run_times": {"this_property": ["r²SCAN relaxation in a fixed cell, 5 runs (8 atoms, 968 k-points, spin-polarised): from 9 s (1 step) to 19 s (3 steps) on 16 vCPUs (AMD EPYC), summing to 68 s."]}}